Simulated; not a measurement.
{"formula": "FePd3", "space_group": "Pm-3m", "property": "magnetocrystalline anisotropy and orbital moments", "method": {"name": "r²SCAN with spin–orbit coupling, by second variation with a local stand-in for r²SCAN's exchange–correlation kernel in the spins' response", "program": "dft", "known_error": "We haven't tested its orbital moments against measurements."}, "notes": ["Orbital moments are means over a site's atoms, within atomic spheres, in second variation, and positive where parallel to the atom's spin.", "The finest k-mesh has 686 points, with 45 empty bands and a smearing of 0.1 eV.", "The remaining notes are on the crystal's structure and ground state.", "r²SCAN puts the magnetic metals Cr, Fe and Co too low in energy beside many of their compounds, so one that has been made can seem unstable, most of all where that element is among its competing phases.", "r²SCAN can give a metal moments that are too large, or that the real one lacks, and can choose the wrong order."], "values": {"anisotropy_constant_MJ_per_m3": null, "spin_magnetisation_T": 0.9, "orbital_moments_μB": {"spins along a": {"Fe": 0.057, "Pd": 0.031}}}, "measured": ["Measured: saturation moment per atom 1 μB (Cu3Au type, approximate value).", "Measured: saturation moment per atom 1.06 μB (Cu3Au type, 300 K)."], "structure": {"cell": {"a": 3.861}, "sites": [["Fe", "1a", 0, 0, 0], ["Pd", "3c", 0, 0.5, 0.5]], "relaxed_in": "r²SCAN", "starting_structure": "a calculated one from the Materials Project"}, "ground_state": {"method": "r²SCAN", "program": "dft", "energy_above_hull_meV_per_atom": 2, "magnetic_order": "ferromagnetic"}, "notes_on_the_results": {"notes": ["Spin–orbit coupling is added to the collinear state by second variation. In r²SCAN the spin moments within atomic spheres are Fe 3.57, Pd 0.35 μB.", "The crystal and its order are cubic, so to second order in the coupling no direction is favoured. The fourth-order constant that is left isn't calculated. In a metal it is usually some hundredths of a MJ/m³, but can be much more where an atom has a large orbital moment."]}, "run_times": {"this_property": ["r²SCAN single point with force-theorem magnetic anisotropy (4 atoms, 686 k-points, spin-polarised): 10 s on 4 vCPUs (AMD EPYC)."]}}